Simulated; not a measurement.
{"title": "The residual resistivity of Al3Ni (space group Pnma) with a long-range order of 0.75", "composition, at.%": {"Al": 75.0, "Ni": 25.0}, "the perfect crystal": "Al3Ni (space group Pnma), Pnma (62)", "series": ["The residual resistivity of Al3Ni (space group Pnma) as it loses its order", "The residual resistivity of aluminides with a long-range order of about 0.75"], "method": "The Kubo–Greenwood formula, summed by our own script on the levels and velocities of plane-wave PAW DFT in VASP 6.6.1, in r²SCAN, PBEsol and LDA, all on structures that PBEsol relaxed at 400 eV on 2×2×2 k-points. Each method has one self-consistent run on each cell, on 8 other inequivalent k-points, at 400 eV, with a Gaussian smearing of 0.1 eV and the PBE PAW datasets Al and Ni. These cells have no spin, since PBEsol, begun with parallel moments, had kept none over 0.15 μB by the end of its relaxation, though its iterations can lose weak ones. A periodic cell conducts perfectly by itself, so each one's conductivity, as a mean over directions, was summed with an added scattering rate η of 0.1 to 0.5 eV (a Lorentzian's half width), and fitted to 1/(ρ + aη) + cη. The result is the cells' mean ρ, and the extrapolation is our own. The atoms are at rest, so it leaves out phonons, as well as grain boundaries, surfaces, spin–orbit coupling and localisation beyond the cell.", "structures found by": "Three supercells of different shapes each had 144 Al and 48 Ni sites. In each, 9 random atoms of each element swapped places. The long-range order is 1 less the shares of each element's sites that hold the other, so that 0 is random. Each cell was shaken and relaxed on the learned potential PET-MAD, and PBEsol then relaxed its atoms and its cell. The disorder is frozen in, and wasn't annealed. We didn't calculate whether the crystal would hold so much, or would hold it in this form, so a real film may instead have other defects, clusters or a second phase.", "our tests": "We compared about 680 of our results with about 3 defects for each 100 sites, in PBEsol, with the dilute limit by another method and program, which they needn't match exactly. In hosts with ample carriers, about 530 defects with no spin gave a median of 0.99 times that limit, with four fifths between 0.78 and 1.22 times, and all between 0.3 and 2.5. Another 70 weak scatterers, whose limit is under 5 µΩ·cm, gave 0.8 to 2.3 times, and 34 that were run with spin 0.2 to 1.9. In semimetals and other hosts with few carriers, 46 gave 0.1 to 3.3 times. That leaves out the cases that we call unresolved and ten whose guests lay in another place, and no larger amount was compared. The functionals share these errors, so their spread is no bound on them.", "lab check": "This method narrowly passed its lab check on crystals. r²SCAN (or PBEsol, for three with moments) was off by a factor of 1.32 on average, where our limit for passing is 1.35, against the measured residual resistivities of 21 crystals with 2 to 26% of vacancies or solutes. It gave 0.6 to 1.3 times the measured value, but 3.5 times for one nitride whose perfect crystal is unstable. It put in the right order all ten pairs that differ only in amount, and whose measured values differ by over 20%. None had interstitials or exchanged atoms, and none was of NiAl, TiN, Ru, Mo, Rh or Ir.", "results": {"r²SCAN": {"the residual resistivity, in µΩ·cm": 63.0, "the same from each cell alone, µΩ·cm": [71.1, 61.2, 56.6], "the same from η of 0.2 to 0.6 eV, µΩ·cm": 68.3, "the same for the perfect crystal, which should give zero, µΩ·cm": 3.9, "states at the Fermi level, per eV and atom": 0.31, "the perfect crystal's states there": 0.26, "energy over the perfect crystal, eV per atom": 0.117}, "PBEsol": {"the residual resistivity, in µΩ·cm": 57.5, "the same from each cell alone, µΩ·cm": [64.1, 55.4, 52.9], "the same from η of 0.2 to 0.6 eV, µΩ·cm": 62.4, "the same for the perfect crystal, which should give zero, µΩ·cm": 4.1, "states at the Fermi level, per eV and atom": 0.33, "the perfect crystal's states there": 0.28, "energy over the perfect crystal, eV per atom": 0.113}, "LDA": {"the residual resistivity, in µΩ·cm": 55.9, "the same from each cell alone, µΩ·cm": [62.3, 53.5, 52.0], "the same from η of 0.2 to 0.6 eV, µΩ·cm": 60.8, "the same for the perfect crystal, which should give zero, µΩ·cm": 4.0, "states at the Fermi level, per eV and atom": 0.33, "the perfect crystal's states there": 0.28, "energy over the perfect crystal, eV per atom": 0.115}}, "the methods' range, as % of their mean": 12, "each element's rough share of the states at the Fermi level within the atoms' spheres, in r²SCAN, %": {"Al": 32, "Ni": 68}, "the relaxed cells, in PBEsol": {"density, g/cm³": 3.95, "the perfect crystal's density, g/cm³": 4.03, "swelling over the perfect crystal with as many sites, % by volume (unsure by 0.5 points or more)": 1.9, "the largest principal strain of any cell against the perfect crystal, at equal volumes, % (unsure by up to 2 points)": 1.4, "rms move of the atoms from their sites, Å": 0.3, "shortest and typical distance from an atom of the first element to the nearest of the second, Å": {"Ni–Ni": [2.42, 3.05], "Ni–Al": [2.28, 2.38], "Al–Al": [2.49, 2.67]}}, "the first cell": {"vectors, Å": [[13.26, 0.017, -0.017], [0.018, -0.036, -14.486], [0.018, 14.725, 0.037]], "atoms, Å": [["Al", 0.08, 1.89, -5.08], ["Al", 1.45, 3.28, -7.89], ["Al", 1.43, 0.29, -7.92], ["Al", 2.16, 4.07, -5.31], ["Al", 4.44, 3.21, -8.97], ["Al", 5.66, 7.06, -6.39], ["Al", 4.45, 0.38, -8.96], ["Al", 5.53, 4.1, -6.58], ["Al", 2.19, 6.97, -5.19], ["Al", 3.46, 1.82, -6.7], ["Al", 6.79, 5.32, -9.31], ["Al", 3.4, 5.59, -7.4], ["Al", 0.72, 5.61, -7.02], ["Al", 13.14, 1.84, -0.35], ["Al", 1.15, 3.1, -2.92], ["Al", 1.08, 0.38, -3.09], ["Al", 2.24, 4.01, -0.57], ["Al", 4.48, 3.24, -4.16], ["Al", 5.54, 6.98, -1.65], ["Al", 4.51, 0.36, -4.12], ["Al", 5.55, 4.09, -1.8], ["Al", 2.35, 6.94, -0.54], ["Al", 3.41, 1.75, -1.95], ["Al", 6.55, 5.43, -4.38], ["Al", 3.42, 5.52, -2.75], ["Al", 0.82, 5.51, -2.13], ["Al", 0.07, 1.73, -10.21], ["Al", 1.1, 3.2, -12.72], ["Al", 0.73, 0.18, -12.81], ["Al", 2.09, 4.02, -10.35], ["Al", 4.53, 3.19, -13.9], ["Al", 6.11, 7.34, -10.89], ["Al", 4.5, 0.48, -13.86], ["Al", 5.58, 4.07, -11.54], ["Al", 1.91, 7.0, -10.29], ["Al", 3.36, 1.85, -11.73], ["Al", 6.82, 5.32, -14.21], ["Al", 3.13, 5.43, -12.56], ["Al", 4.2, 5.65, -9.96], ["Al", 0.03, 9.09, -5.01], ["Al", 1.56, 10.72, -7.89], ["Al", 1.72, 7.85, -7.76], ["Al", 2.23, 11.45, -5.38], ["Al", 4.48, 10.65, -8.85], ["Al", 5.49, 14.35, -6.44], ["Al", 4.41, 7.97, -8.82], ["Al", 5.74, 11.33, -6.14], ["Al", 2.26, 14.31, -5.42], ["Al", 3.61, 9.29, -6.42], ["Al", 6.45, 12.92, -9.27], ["Al", 3.44, 12.85, -7.53], ["Al", 13.13, 9.12, -0.39], ["Al", 1.09, 10.66, -3.02], ["Al", 1.12, 7.94, -2.81], ["Al", 1.93, 11.55, -0.63], ["Al", 4.49, 10.63, -4.03], ["Al", 5.69, 14.35, -1.78], ["Al", 4.55, 7.81, -4.09], ["Al", 5.73, 11.46, -1.77], ["Al", 1.97, 14.38, -0.61], ["Al", 3.41, 9.26, -1.97], ["Al", 3.24, 12.91, -2.86], ["Al", 4.16, 12.92, -0.3], ["Al", 13.26, 9.65, -10.28], ["Al", 0.71, 10.81, -12.82], ["Al", 1.06, 7.66, -12.72], ["Al", 2.32, 11.34, -10.44], ["Al", 4.77, 10.69, -13.7], ["Al", 5.46, 14.31, -11.41], ["Al", 4.9, 7.35, -13.49], ["Al", 5.59, 11.31, -11.26], ["Al", 2.23, 14.35, -10.36], ["Al", 3.66, 8.95, -11.5], ["Al", 6.83, 12.86, -14.15], ["Al", 3.31, 12.87, -12.36], ["Al", 2.59, 9.28, -14.0], ["Al", 6.74, 1.86, -5.23], ["Al", 7.78, 3.24, -7.93], ["Al", 7.72, 0.52, -7.91], ["Al", 8.79, 4.09, -5.5], ["Al", 11.02, 3.27, -9.12], ["Al", 11.69, 6.95, -6.54], ["Al", 11.0, 0.25, -9.05], ["Al", 11.77, 4.13, -6.59], ["Al", 8.73, 7.01, -5.6], ["Al", 9.91, 1.81, -6.88], ["Al", 13.1, 5.38, -9.43], ["Al", 9.69, 5.54, -7.86], ["Al", 12.54, 1.86, -7.55], ["Al", 6.94, 2.0, -0.54], ["Al", 7.83, 3.26, -2.99], ["Al", 7.8, 0.36, -3.17], ["Al", 11.04, 3.22, -4.16], ["Al", 11.86, 7.04, -1.73], ["Al", 11.13, 0.37, -4.14], ["Al", 11.96, 3.99, -1.72], ["Al", 8.81, 6.92, -0.81], ["Al", 9.98, 1.94, -1.9], ["Al", 13.06, 5.54, -4.49], ["Al", 9.79, 5.34, -2.71], ["Al", 6.69, 1.84, -10.11], ["Al", 7.92, 3.23, -12.85], ["Al", 7.64, 0.4, -12.76], ["Al", 8.85, 3.96, -10.44], ["Al", 10.85, 3.2, -13.83], ["Al", 12.07, 6.96, -11.44], ["Al", 12.04, 4.07, -11.54], ["Al", 8.9, 7.08, -10.47], ["Al", 10.18, 1.36, -11.69], ["Al", 13.15, 5.46, -14.04], ["Al", 9.82, 5.47, -12.57], ["Al", 7.68, 10.43, -7.76], ["Al", 7.54, 7.75, -8.16], ["Al", 12.21, 14.2, -6.62], ["Al", 11.0, 7.78, -9.01], ["Al", 12.39, 11.41, -6.59], ["Al", 8.96, 14.24, -5.39], ["Al", 9.98, 9.48, -6.89], ["Al", 0.07, 12.78, -9.26], ["Al", 10.17, 12.46, -7.55], ["Al", 12.71, 9.07, -7.57], ["Al", 7.61, 12.88, -7.0], ["Al", 6.66, 9.18, -0.38], ["Al", 7.62, 10.9, -3.62], ["Al", 7.63, 7.84, -3.22], ["Al", 8.81, 11.37, -0.82], ["Al", 10.99, 10.63, -4.29], ["Al", 12.11, 14.32, -1.51], ["Al", 10.93, 7.76, -4.13], ["Al", 12.18, 11.47, -1.69], ["Al", 9.08, 14.32, -0.74], ["Al", 9.88, 9.25, -2.16], ["Al", 13.25, 12.9, -4.44], ["Al", 9.93, 12.79, -2.9], ["Al", 7.89, 10.56, -12.79], ["Al", 7.86, 7.69, -12.9], ["Al", 8.37, 11.23, -10.26], ["Al", 10.9, 10.49, -13.75], ["Al", 10.84, 7.74, -13.72], ["Al", 12.03, 12.73, -12.58], ["Al", 8.65, 14.2, -10.21], ["Al", 10.55, 9.75, -11.1], ["Al", 9.55, 13.14, -12.75], ["Al", 10.86, 12.49, -10.17], ["Ni", 5.76, 1.84, -7.48], ["Ni", 2.49, 1.82, -9.47], ["Ni", 4.17, 5.53, -5.05], ["Ni", 5.8, 1.85, -2.69], ["Ni", 2.48, 1.81, -4.46], ["Ni", 4.21, 5.46, -0.26], ["Ni", 5.79, 1.85, -12.36], ["Ni", 2.43, 1.75, -14.16], ["Ni", 0.78, 5.46, -11.77], ["Ni", 5.74, 9.23, -7.36], ["Ni", 2.4, 9.2, -9.54], ["Ni", 1.0, 12.87, -6.93], ["Ni", 4.21, 12.86, -5.05], ["Ni", 6.83, 13.15, -4.66], ["Ni", 5.75, 9.23, -2.55], ["Ni", 2.44, 9.22, -4.35], ["Ni", 0.86, 12.9, -2.24], ["Ni", 5.92, 9.16, -12.38], ["Ni", 0.98, 12.84, -11.67], ["Ni", 4.18, 12.87, -9.9], ["Ni", 9.11, 1.76, -9.42], ["Ni", 7.47, 5.52, -7.01], ["Ni", 10.69, 5.5, -4.95], ["Ni", 8.74, 3.91, -0.73], ["Ni", 12.38, 1.81, -2.68], ["Ni", 9.1, 1.82, -4.58], ["Ni", 7.45, 5.56, -2.21], ["Ni", 10.8, 5.52, -0.28], ["Ni", 11.3, 0.16, -13.71], ["Ni", 12.38, 1.92, -12.44], ["Ni", 9.16, 1.6, -14.1], ["Ni", 7.51, 5.5, -11.8], ["Ni", 10.74, 5.51, -10.04], ["Ni", 6.41, 9.17, -5.0], ["Ni", 8.89, 11.44, -5.69], ["Ni", 11.33, 10.54, -8.8], ["Ni", 9.1, 9.18, -9.28], ["Ni", 10.95, 12.88, -5.12], ["Ni", 12.32, 9.22, -2.69], ["Ni", 9.07, 9.18, -4.61], ["Ni", 7.6, 12.91, -2.13], ["Ni", 10.8, 12.71, -0.26], ["Ni", 6.47, 9.46, -9.78], ["Ni", 12.27, 14.41, -10.96], ["Ni", 0.2, 12.93, -14.33], ["Ni", 12.39, 9.08, -12.5], ["Ni", 9.02, 9.14, -14.42], ["Ni", 7.43, 12.86, -11.81]]}, "run_times": ["relaxations with the learned potential PET-MAD, and not DFT, 4 runs (192 atoms): 55 to 1,560 s each on 4 vCPUs (AMD EPYC).", "PBEsol test for moments, in VASP, 4 runs (192 atoms): 874 to 1,624 s each on 32 vCPUs (AMD EPYC, Intel Xeon).", "PBEsol relaxation, in VASP, 5 runs (192 atoms): 768 to 2,333 s each on 32 vCPUs (AMD EPYC, Intel Xeon).", "r²SCAN single point with optical matrix elements, in VASP, 6 runs (192 atoms): 1,377 to 3,461 s each on 32 vCPUs (AMD EPYC, Intel Xeon).", "PBEsol single point with optical matrix elements, in VASP, 6 runs (192 atoms): 749 to 1,420 s each on 32 vCPUs (AMD EPYC, Intel Xeon).", "LDA single point with optical matrix elements, in VASP, 6 runs (192 atoms): 898 to 1,766 s each on 32 vCPUs (AMD EPYC, Intel Xeon)."]}